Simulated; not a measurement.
{"series": "Os adatoms on faces of Ru", "what_changes": "the face", "about": "These values are gathered from the members' own records, and the series may have further members that aren't given here. A pair of members is compared in the methods that have both. The methods disagree on it if two put it in opposite orders, each by more than any stated margin, and it's otherwise too close to tell if one is within that margin. Signs are counted likewise. A percentage is null where the mean size is within the margin. Agreement between methods doesn't show that they're right.", "quantities": [{"quantity": "barrier for hopping, in the easiest direction, in eV", "methods_and_checks": ["Plane-wave PAW in the DFT code. Sites and paths were searched on a learned potential that was corrected to each member's first method, and were converged in every semilocal one, while any hybrid's values are single points. A barrier for hopping is the highest saddle on the lowest route that was found from the adatom's lowest site to a copy of it, less that site's energy. On flat faces, mostly of metals, r²SCAN+rVV10's barriers have a median error of 26% against 87 measurements, which misses our mark of 20%."], "members": [{"member": "Ru(0001)", "r²SCAN+rVV10": 0.684, "PBEsol": 0.687, "RPBE": 0.65}, {"member": "Ru(10-10)", "note": "Its own record lists a doubt.", "PBEsol": 0.608, "r²SCAN+rVV10": 0.626, "RPBE": 0.564}], "agreement": {"margin": 0.02, "all methods": {"on_each_member's_sign": {"agree": 2, "disagree": 0}, "on_each_pair's_order": {"agree": 1, "disagree": 0}}, "PBEsol against r²SCAN+rVV10": {"on_each_member's_sign": {"agree": 2, "disagree": 0}, "on_each_pair's_order": {"agree": 1, "disagree": 0}, "mean_difference": -0.0075, "mean_absolute_difference_as_percent_of_the_mean_size": 1.6, "mean_absolute_difference_in_changes_between_members_as_percent_of_their_mean_size": 36.2}, "RPBE against r²SCAN+rVV10": {"on_each_member's_sign": {"agree": 2, "disagree": 0}, "on_each_pair's_order": {"agree": 1, "disagree": 0}, "mean_difference": -0.048, "mean_absolute_difference_as_percent_of_the_mean_size": 7.3, "mean_absolute_difference_in_changes_between_members_as_percent_of_their_mean_size": 48.3}}}, {"quantity": "adsorption energy, in eV", "methods_and_checks": ["Plane-wave PAW in the DFT code. Sites and paths were searched on a learned potential that was corrected to each member's first method, and were converged in every semilocal one, while any hybrid's values are single points. An adsorption energy is from the clean slab and the free atom, and is negative where the atom binds. Against 26 measured adsorption energies of metal atoms, nearly all on metals, r²SCAN+rVV10's median error is 26% (0.53 eV; always guessing the measured median gives 15%), and it binds too strongly in 21. That misses our mark of 10%."], "members": [{"member": "Ru(0001)", "r²SCAN+rVV10": -6.435, "PBEsol": -7.297, "RPBE": -5.784}, {"member": "Ru(10-10)", "note": "Its own record lists a doubt.", "PBEsol": -7.793, "r²SCAN+rVV10": -6.807, "RPBE": -6.122}], "agreement": {"margin": 0.02, "all methods": {"on_each_member's_sign": {"agree": 2, "disagree": 0}, "on_each_pair's_order": {"agree": 1, "disagree": 0}}, "PBEsol against r²SCAN+rVV10": {"on_each_member's_sign": {"agree": 2, "disagree": 0}, "on_each_pair's_order": {"agree": 1, "disagree": 0}, "mean_difference": -0.924, "mean_absolute_difference_as_percent_of_the_mean_size": 14.0, "mean_absolute_difference_in_changes_between_members_as_percent_of_their_mean_size": 33.3}, "RPBE against r²SCAN+rVV10": {"on_each_member's_sign": {"agree": 2, "disagree": 0}, "on_each_pair's_order": {"agree": 1, "disagree": 0}, "mean_difference": 0.668, "mean_absolute_difference_as_percent_of_the_mean_size": 10.1, "mean_absolute_difference_in_changes_between_members_as_percent_of_their_mean_size": 9.1}}}]}